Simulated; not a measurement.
{"formula": "Ni4Pd5", "space_group": "I4/mmm", "property": "magnetocrystalline anisotropy and orbital moments", "method": {"name": "r²SCAN with spin–orbit coupling, in the projected form, by second variation, summed by tetrahedra, without the spins' canting", "program": "dft", "known_error": "On 20 ferromagnetic metals in our tests, given their measured structures and orders, it had the measured easy direction for 16 and the anisotropy constant within a factor of two for 10, but another order can reverse its sign. r²SCAN has no unique form for spins that can tilt. On 60 random magnets with small cells, in the DFT code but with smearing, older PAW data and coarser k-meshes, the spin–orbit part in its multicollinear form, which we trust less, differed from the projected form's by a median of 21%, and had the other sign for 6."}, "notes": ["The anisotropy field is 2K/M, the magnetic hardness is √(K/μ₀M²), and the bound on the energy product is for a coercivity as large as that field.", "The anisotropy is for 0 K, and includes the dipolar energy. We haven't tested the orbital moments against measurements.", "An element's sites are numbered as they come in the structure.", "The remaining notes are on the crystal's structure and ground state.", "r²SCAN can give a metal moments that are too large, or that the real one lacks, and can choose the wrong order."], "structure": {"cell": {"a": 7.889, "c": 3.839}, "sites": [["Ni", "8i", 0.3448, 0, 0], ["Pd", "2a", 0, 0, 0], ["Pd", "8h", 0.329, 0.329, 0]], "relaxed_in": "r²SCAN", "starting_structure": "a calculated one from the Alexandria database"}, "values": {"anisotropy_constant_MJ_per_m3": 0.46, "anisotropy_energy_meV_per_magnetic_atom": 0.085, "easy_axis": "c", "direction_is_clear_of_the_k_point_error": true, "anisotropy_field_T": 2.3, "magnetic_hardness_parameter": 1.51, "bound_on_the_energy_product_kJ_per_m3": 50, "spin_magnetisation_T": 0.5, "orbital_moments_μB": {"spins along c": {"Ni": 0.068, "Pd1": 0.035, "Pd2": 0.021}, "spins along a": {"Ni": 0.067, "Pd1": 0.032, "Pd2": 0.021}}}, "ground_state": {"method": "r²SCAN", "program": "dft", "energy_above_hull_meV_per_atom": 38, "magnetic_order": "ferromagnetic"}, "notes_on_the_results": {"notes": ["Spin–orbit coupling is added to the collinear state by second variation. In r²SCAN the spin moments within atomic spheres are Ni 1.06, Pd1 0.26, Pd2 0.26 μB.", "The easy axis is c. Spins at right angles to it, along a, cost 0.085 meV per magnetic atom more, so K = 0.46 MJ/m³, to within about 0.03 from the k-points and how they are summed.", "In meV per magnetic atom, the energy along a less that along c is made of +0.079 from spin–orbit coupling in second variation with smearing, +0.004 from removing the smearing and +0.002 from the dipolar fields between the atoms (without a sample's shape). Half the change in each element's spin–orbit energy is Ni +0.024, Pd +0.054. That splits what two elements cause together equally between them, and would add up to the first part if second order were exact.", "Orbital moments are means over a site's atoms, projected on orthogonalised (Löwdin) atomic orbitals, in second variation, and positive where parallel to the atom's spin.", "The dipolar part is summed over the spin density of the run without spin–orbit coupling. It leaves out each atom's field on itself, taking an atom to be all the points that lie nearest to it.", "In its projected form, r²SCAN sees the spin density only along the direction that is being tested, so a tilt of the spins away from that direction has no exchange field. Symmetry lets the spins cant when they lie along some of these directions. The projected form leaves out the energy of that canting, which can exceed the whole anisotropy, and reverse its sign.", "The finest k-mesh has 9,720 points. The directions' energies are summed on it by tetrahedra, which have no smearing but converge more slowly with the k-mesh. The density, the spin and orbital moments and the elements' shares have a Gaussian smearing of 0.1 eV. The PAW data and the cutoff, of 528 eV, are the defaults of the DFT code.", "The remaining notes are on the crystal's structure and ground state.", "Another structure of this formula, one from Alexandria in space group Immm, lies 8 meV per atom below the crystal."]}, "run_times": {"this_property": ["r²SCAN single point (9 atoms, 360 k-points, spin-polarised): 29 s on 4 vCPUs (Intel Xeon).", "NumPy and SciPy, dipolar sum over the spin density: 4 s on 4 vCPUs (Intel Xeon).", "r²SCAN single point with force-theorem magnetic anisotropy, continued from the converged state, 2 runs (9 atoms, 360 k-points, spin-polarised): 2.5 min (2,880-point k-mesh for the non-self-consistent bands) and 7.0 min (9,720-point k-mesh for the non-self-consistent bands) on 4 vCPUs (Intel Xeon).", "Together these used 40 vCPU-minutes."]}}